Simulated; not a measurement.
{"material": "amorphous Mg₀.₈Sc₀.₂O₀.₉₄N₀.₁ on InAs", "family": "amorphous insulators on silicon, germanium and other cubic channels", "design": {"channel": "InAs", "host": "Mg", "guest": "Sc", "share": 0.2, "nitrogen": 0.1}, "what": "band alignment of amorphous Mg₀.₈Sc₀.₂O₀.₉₄N₀.₁ and InAs(001), as the mean of 10 stacks", "method": "A stack is periodic, with two abrupt interfaces on InAs(001), and has no native oxide, interlayer, hydrogen or fixed charge. Both of the channel's faces end in In. The insulator has just enough extra anions to take the electrons of the faces' cut bonds. The insulator was melted and quenched between the faces by the learned potential PET-MAD, with every mass set to 25 u, under restraints that keep the channel whole, its back bonds free of anions, the anions apart and the film unpolarised. Then r²SCAN relaxed it for up to about eight steps at one k-point, with the channel's inner planes held, and lined up the two sides by the potentials at their atoms. The insulator's edges are medians over 6 cells of the glass alone, which PET-MAD quenched and r²SCAN relaxed. They are from PBE0 with 1/ε∞ of exact exchange, in one snapshot of PET-MAD's zero-point and 300 K vibrations. The channel's edges are HSE06's at r²SCAN's lattice, with the valence edge raised as spin–orbit coupling raises r²SCAN's. The code is our DFT code, but for the channel's lattice and spin–orbit shift and the glass's ε∞, which are VASP's. The optical permittivity is from r²SCAN in VASP.", "check_against_measurements": {"summary": "This method failed its check, against internal photoemission from one group on 12 channels and photoemission from seven groups on silicon. Between channels, a change in the insulator's conduction edge over the channel's valence edge was 0.68 eV off (root mean square), where 0.5 was allowed and predicting no change gives 0.70. A change of insulator was 0.69 eV off for electrons, against 0.64, and 0.87 for holes, against 0.92. Without silica, both were about twice as far off as predicting no change. Against internal photoemission, the conduction edges of insulators other than silica lay 0.5 eV too low on silicon, on average, and 0.5 eV too high on germanium. Barriers for holes were 0.7 eV too high on average, and Al₂O₃'s and HfO₂'s on silicon 0.9 to 2.3 eV too high. Nine of the alloy channels weren't compared, SiGe among them. The channel's gap, which the barrier for electrons subtracts, is unchecked, as are the density, the permittivity and the bonds.", "properties": {}}, "caveats": ["The potential feels no long-range field, and it sets where the ions near the interface end up, and so the interface's dipole. Melting eight pairs again in r²SCAN moved their mean barriers by up to 0.7 eV, and the standard errors leave that out.", "A stack has a gap if r²SCAN gives it over 0.3 eV at its one k-point. The others are averaged in, and the mean is unsound if they are the majority.", "By our own rule, a cell is partly crystallised if its cations' strongest Bragg peak is over half a perfect crystal's. Glassy ones have 0.15 to 0.4 of it, and some lie between.", "The hybrid's gaps of these glasses can miss those of real films by about 2 eV either way. Silica's is 9.9 eV against a measured 8.9 (Afanas'ev and Stesmans, 2000)."], "percent_of_stacks_with_a_gap": 90.0, "channel_gap_ev": 0.236, "values": {"electron_barrier_ev": 2.784, "hole_barrier_ev": 1.686, "insulator_gap_ev": 4.706, "density_g_cm3": 3.054, "optical_permittivity": 3.389}, "standard_errors_of_sampling": {"electron_barrier_ev": 0.082, "hole_barrier_ev": 0.097, "insulator_gap_ev": 0.09, "density_g_cm3": 0.031, "optical_permittivity": 0.019}, "standard_deviation_between_stacks_ev": 0.226, "with_the_glass_edges_from": {"r2scan": {"electron_barrier_ev": 2.27, "hole_barrier_ev": 0.506}, "hse06": {"electron_barrier_ev": 2.416, "hole_barrier_ev": 1.126}, "dielectric_dependent_pbe0_at_rest": {"electron_barrier_ev": 2.871, "hole_barrier_ev": 1.753}}, "partly_crystallised_but_counted_with_the_rest": {"stacks": "0 of 10", "cells_of_the_glass": "0 of 6"}, "definitions": "The barrier for holes is the channel's valence edge less the insulator's, and that for electrons is the insulator's conduction edge less the channel's. By our own rule, the glass's valence edge passes over one filled level for every 20 anions, which in oxides usually puts it 0.2 to 0.7 eV under the highest, and with nitrogen can put it further. Its conduction edge passes over up to as many empty levels that are spread over fewer than ten atoms.", "run_times": ["r²SCAN and HSE06 on the channel's crystal in our DFT code (8 atoms): 52 s on 16 vCPUs (AMD EPYC).", "melt, quench and vibrations of the glass with PET-MAD, 6 runs (123 atoms): 1,158 to 2,441 s each on 4 vCPUs (AMD EPYC, Intel Xeon).", "r²SCAN relaxation of the glass in our DFT code, 6 runs (123 atoms): 142 to 513 s each on 16 vCPUs (Intel Xeon).", "levels of the glass in our DFT code, once with HSE06 and twice with dielectric-dependent PBE0, 6 runs (123 atoms): 346 to 583 s each on 16 vCPUs (AMD EPYC).", "melt and quench of the insulator on the channel with PET-MAD, 10 runs (294 atoms): 1,305 to 1,691 s each on 16 vCPUs (AMD EPYC).", "r²SCAN relaxation of the stack in our DFT code, 10 runs (294 atoms): 395 to 929 s each on 16 vCPUs (AMD EPYC, Intel Xeon)."]}